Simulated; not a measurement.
{"formula": "V4Ga3Al2", "space_group": "C2/m", "property": "Bader charges", "method": {"name": "r²SCAN, with Bader's analysis of the density", "program": "our DFT code", "known_error": "In our tests on over 100 crystals, our DFT code's and VASP's mean charges of an element differed by 0.01 e in the median, and by about 0.3 e at most, in perchlorates, where our DFT code's match a calculation with all the electrons."}, "notes": ["Sites are numbered by element in the order of the structure's list, and are given only where an element's atoms differ by 0.05 e or more.", "A Bader charge is not an oxidation state: in a salt it's usually smaller, and in an alloy it also counts how the atoms share the space.", "Our own script averages the atoms' charges, and gives any maximum of the density on a bond between two like atoms of a non-metal or metalloid to those atoms.", "Electrons between the atoms, as in an electride, count as an atom's unless the density has a maximum there.", "The remaining notes are on the crystal's structure and ground state.", "r²SCAN's large moments on V made several metals' volumes over 5% too large in our tests."], "caution": "The crystal's structure or ground state is in some doubt; see the notes after the results.", "values": {"mean_charges_e": {"V": 0.44, "Ga": -0.8, "Al": 0.32}, "charges_of_unlike_sites_e": {"V1": 0.46, "V2": 0.41, "Ga1": -1.1, "Ga2": -0.65}, "mean_basin_volumes_Å3": {"V": 12.8, "Ga": 17.8, "Al": 12.9}}, "structure": {"cell": {"a": 9.19, "b": 3.433, "c": 8.661, "beta": 107.4}, "sites": [["V", "4i", 0.0006, 0, 0.6777], ["V", "4i", 0.3335, 0, 0.1154], ["Ga", "2a", 0, 0, 0], ["Ga", "4i", 0.341, 0, 0.4468], ["Al", "4i", 0.3325, 0, 0.7786]], "relaxed_in": "r²SCAN", "starting_structure": "a calculated one from the Alexandria database"}, "ground_state": {"method": "r²SCAN", "program": "our DFT code", "energy_above_hull_meV_per_atom": 77, "magnetic_order": "antiferromagnetic"}, "notes_on_the_results": {"notes": ["The remaining notes are on the crystal's structure and ground state.", "Only some starts reach its moments, and DFT often gives such a metal moments that the real one lacks, so this one's may not be real."]}, "run_times": {"this_property": ["Our DFT code, r²SCAN single point with Bader charges (18 atoms, 480 k-points, spin-polarised): 2.8 min on 16 vCPUs (AMD EPYC)."]}}